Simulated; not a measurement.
{"title": "Infrared bands before and after a step. GeH₃* → GeH* + H₂(g), at the two atoms of one dimer (Ge–GeH₃ and Ge–H) on otherwise H-covered Ge(001)-2×1", "sort": "elimination from an adsorbed fragment", "process": "epitaxy on Ge from the vapour, or its doping, pretreatment or contamination", "equation": "GeH₃* → GeH* + H₂(g)", "surface": "H-covered Ge(001)-2×1: rows of dimers, eight to a cell. Each dangling bond bears H, except at the reacting site. The site is the two atoms of one dimer (Ge and Ge), of which the first bears GeH₃ and the second H. In the equation, * marks a group on the surface.", "series": [{"series": "elimination from an adsorbed fragment, as the reaction changes (crystal: Ge; face: (001)-2×1; cover of the other sites: H; site: the two atoms of one dimer)", "what_changes": "the reaction", "here": "GeH₃* → GeH* + H₂(g), at the two atoms of one dimer (Ge–GeH₃ and Ge–H)"}, {"series": "elimination from an adsorbed fragment, as the crystal changes (reaction: GeH₃* → GeH* + H₂(g); face: (001)-2×1; cover of the other sites: H; site: the two atoms of one dimer)", "what_changes": "the crystal", "here": "Ge, at the two atoms of one dimer (Ge–GeH₃ and Ge–H)"}, {"series": "elimination from an adsorbed fragment, as the face changes (reaction: GeH₃* → GeH* + H₂(g); crystal: Ge; cover of the other sites: H)", "what_changes": "the face", "here": "(001)-2×1, at the two atoms of one dimer (Ge–GeH₃ and Ge–H)"}], "method": {"structures": "The slab has 7 atomic layers, and was built at the bulk's r²SCAN+rVV10 lattice constants. Its lowest two layers are held, as is the underside's ending of H. The top's reconstruction and cover were chosen, and weren't tested against others. A learned potential (or in a few steps a rule) proposed the step's product, and r²SCAN+rVV10 in our DFT code relaxed it and the surface before the step. Lower forms may exist. The periodic cell is 16.00 by 16.00 Å at 90°, with about 10 Å of vacuum along z. For this record each method relaxed all but the 64 held atoms again, in that same cell, by our quasi-Newton optimiser on VASP's forces, to 0.015 eV/Å unless a doubt says otherwise.", "dft": "Plane-wave PAW DFT in VASP 6.6.1, with a cutoff of 520 eV, the single k-point (0.25, 0.25), Gaussian smearing of 0.02 eV, a dipole correction, and no spin unless a note says so. The slab's Ge has no semicore shells, but for some or all of the atoms that move. A value is r²SCAN+rVV10's unless it names another method.", "vibrations": "Each method's force constants are from central differences of its forces, at ±0.03 Å, or ±0.015 Å for an H on C, N, O, F or another H. Only the atoms whose positions are listed move: the added and the reacting groups, some other groups whose bond to H the step stretches, shortens or turns, and some of the atoms that hold them. The others are held in place, and atoms that a translation of the slab relates share their constants.", "bands": "A band gathers nearby modes with one assignment, and gives their summed intensity and their mean wavenumber, weighted by the intensities of r²SCAN+rVV10's modes. Another method's modes, and those with every moving H replaced by D, are matched by overlap, and left out where that is poor. Modes under 300 cm⁻¹ aren't given, nor the slab's own, nor most that are dark because like groups move out of phase. A band's coupling is the kinetic energy that the held neighbours would have as free masses, as a share of its own. It's stated from 4%, where the band is less sure, and the band is left out from 8%, or from 30% for a ligand's own motion. Some that are given still lie among the slab's own phonons, and would mix with them.", "assignments": "Our code makes the assignments, by each bond's share of the potential energy and the bends' kinetic energies. Shares are rough for bends, and for bonds in a ring or a bridge, so a name with a share under half is unsure too. “On” lists a group's bonded neighbours, and a dash says nothing of a bond's order. Symmetric and antisymmetric compare a bridge's bonds to like atoms, and otherwise the like bonds of the atom that is named first. A force constant is the Cartesian one between the bond's two atoms, along the bond, and not a valence one.", "intensities": "An intensity is the usual double-harmonic one, per mole of cells, for only the named directions of the field. The normal one is from the slope of the whole cell's dipole, so it includes the slab's screening, and is that for a field in the vacuum. That slope is found from the forces in fields of ±0.1 V/Å. The in-plane one sums both directions, from PBEsol's Born charges by perturbation theory, with no dipole correction. These are rough on so few k-points, and what their sum misses zero by is taken off the slab's own heavy atoms. ", "anharmonicity": "“With anharmonicity” is an estimate for stretches of H, which takes each bond as a Morse oscillator whose exponent is from DFT's forces at ±0.06 Å, with one exponent for all of a carbon's H. It's rough for hydrogen-bonded groups."}, "known_errors": ["Against 31 measured bands of groups on semiconductors, r²SCAN+rVV10's wavenumbers (with anharmonicity for stretches of H, and otherwise harmonic) are a median 0.6% off, or 12 cm⁻¹, with 12 too high. 30 are within 6%, and the worst is 7% off. Of 23 differences of 20 cm⁻¹ or more between like bands, 23 have the right sign, and their median error is 30%. That passed our marks, which were a median of 2.5%, nine in ten within 6%, four signs in five, and differences to 50%.", "Intensities weren't checked on surfaces. In 21 measured bands of 8 small gases, r²SCAN+rVV10's are a median 18% off, and lie between 0.7 and 1.6 times the measured ones, which are themselves unsure by 10 to 20%.", "On 10 structures, letting one more shell of atoms move moved the bands above 1200 cm⁻¹ by a median of under 0.1% (at most 0.9%), and moved or split the lower ones by a median 0.7% (at most 7.4%). The former's intensities of over 10 km/mol changed by a median of under 1% (at most 87%).", "On 10 structures, a cutoff of 800 eV with finer grids (or on a metal a finer k-mesh and semicore shells) moved the bands above 1200 cm⁻¹ by a median 0.4% (at most 0.9%), and moved or split the lower ones by a median 0.2% (at most 2.1%). The former's intensities of over 10 km/mol changed by a median 3% (at most 25%).", "Wavenumbers are unscaled, and are for this one structure at rest, with its periodic images moving in phase. Overtones, Fermi resonances, line widths, temperature, other conformers and sites, and coupling to groups that are held are all left out."], "before_the_step": {"moving_atoms": "Ge₂H₃", "modes_given": "8 of 15", "bands": [{"assignment": "antisymmetric Ge–H stretch of GeH₃ on Ge", "at": "Ge160", "modes": 2, "harmonic_per_cm": {"r²SCAN+rVV10": 2141, "rev-vdW-DF2": 2065, "PBEsol": 2084}, "with_anharmonicity_per_cm": 2063, "harmonic_with_D_per_cm": 1527, "bond_Å": {"r²SCAN+rVV10": 1.53, "rev-vdW-DF2": 1.542, "PBEsol": 1.537}, "force_constant_eV_per_Å2": 15.7}, {"assignment": "symmetric Ge–H stretch of GeH₃ on Ge", "at": "Ge160", "modes": 1, "harmonic_per_cm": {"r²SCAN+rVV10": 2119, "rev-vdW-DF2": 2037, "PBEsol": 2057}, "with_anharmonicity_per_cm": 2041, "harmonic_with_D_per_cm": 1502, "bond_Å": {"r²SCAN+rVV10": 1.53, "rev-vdW-DF2": 1.542, "PBEsol": 1.537}, "force_constant_eV_per_Å2": 15.7}, {"assignment": "antisymmetric deformation of GeH₃ on Ge", "at": "Ge160", "modes": 2, "harmonic_per_cm": {"r²SCAN+rVV10": 877, "rev-vdW-DF2": 845, "PBEsol": 842}, "harmonic_with_D_per_cm": 623, "normal_intensity_km_per_mol": {"r²SCAN+rVV10": 0.8, "rev-vdW-DF2": 1.1, "PBEsol": 0.6}}, {"assignment": "umbrella of GeH₃ on Ge", "at": "Ge160", "modes": 1, "harmonic_per_cm": {"r²SCAN+rVV10": 766, "rev-vdW-DF2": 736, "PBEsol": 728}, "harmonic_with_D_per_cm": 550}, {"assignment": "rock of GeH₃ on Ge", "at": "Ge160", "modes": 2, "harmonic_per_cm": {"r²SCAN+rVV10": 449, "rev-vdW-DF2": 431, "PBEsol": 432}, "range_per_cm": [448, 455], "harmonic_with_D_per_cm": 330, "normal_intensity_km_per_mol": {"r²SCAN+rVV10": 0.6, "rev-vdW-DF2": 0.7, "PBEsol": 0.5}}], "agreement": "rev-vdW-DF2's wavenumbers lie a mean 3.8% below r²SCAN+rVV10's, and it agrees on the order of 2 of 2 pairs of bands 20 to 200 cm⁻¹ apart. PBEsol's wavenumbers lie a mean 3.7% below r²SCAN+rVV10's, and it agrees on the order of 2 of 2 pairs of bands 20 to 200 cm⁻¹ apart.", "positions_Å": "Ge11 8.74 8.00 14.12; Ge160 7.94 8.01 16.41; H161 6.41 8.03 16.44; H162 8.44 6.76 17.13; H163 8.47 9.24 17.14"}, "after_the_step": {"moving_atoms": "Ge₃H", "modes_given": "3 of 12", "bands": [{"assignment": "Ge–H stretch of GeH on two Ge", "at": "Ge160", "modes": 1, "harmonic_per_cm": {"r²SCAN+rVV10": 1812, "rev-vdW-DF2": 1710, "PBEsol": 1712}, "with_anharmonicity_per_cm": 1730, "harmonic_with_D_per_cm": 1290, "bond_Å": {"r²SCAN+rVV10": 1.603, "rev-vdW-DF2": 1.624, "PBEsol": 1.622}, "force_constant_eV_per_Å2": 11.7}, {"assignment": "bend of GeH on two Ge", "at": "Ge160", "modes": 1, "harmonic_per_cm": {"r²SCAN+rVV10": 625, "rev-vdW-DF2": 594, "PBEsol": 564}, "harmonic_with_D_per_cm": 445, "normal_intensity_km_per_mol": {"r²SCAN+rVV10": 1.5, "rev-vdW-DF2": 1.0, "PBEsol": 1.0}}, {"assignment": "bend of GeH on two Ge", "at": "Ge160", "modes": 1, "harmonic_per_cm": {"r²SCAN+rVV10": 474, "rev-vdW-DF2": 429, "PBEsol": 448}, "harmonic_with_D_per_cm": 338, "normal_intensity_km_per_mol": {"r²SCAN+rVV10": 0.2, "rev-vdW-DF2": 0.1, "PBEsol": 0.2}}], "agreement": "rev-vdW-DF2's wavenumbers lie a mean 6.7% below r²SCAN+rVV10's, and it agrees on the order of 1 of 1 pair of bands 20 to 200 cm⁻¹ apart. PBEsol's wavenumbers lie a mean 6.9% below r²SCAN+rVV10's, and it agrees on the order of 1 of 1 pair of bands 20 to 200 cm⁻¹ apart.", "positions_Å": "Ge11 8.79 7.87 14.24; Ge27 8.05 10.03 12.90; Ge160 6.97 9.11 15.23; H163 6.11 8.04 14.41"}, "difference_spectrum": {"about": "r²SCAN+rVV10's harmonic spectrum of the moving groups alone, after the step less before, for a field along the normal, with Gaussian lines 20 cm⁻¹ wide at half height. These are its largest peaks above 950 cm⁻¹ that come from the bands given, each as the km/mol of one line of the same height. A band that only shifts makes a loss beside a gain, though one of the two can be too low or too weak to be listed. Gases aren't included. Nor are any groups that were held, whose intensities can change by as much or more, as an adsorbate screens or turns them.", "peaks": [{"per_cm": 2120, "mostly": "symmetric Ge–H stretch of GeH₃ on Ge"}, {"per_cm": 1812, "mostly": "Ge–H stretch of GeH on two Ge"}], "held_groups": "By PBEsol's forces in fields of ±0.1 V/Å, and with each bond as a local mode, the held bonds' stretches' summed normal intensity goes from 327 to 329 km/mol for 15 Ge–H."}, "run_times": ["r²SCAN+rVV10 relaxation in VASP, after a rough warm-up in PBEsol, 2 runs (161 to 163 atoms): 2,337 to 2,900 s each on 32 vCPUs (AMD EPYC).", "r²SCAN+rVV10 force constants and dipole derivatives by finite differences in VASP, after a rough warm-up in PBEsol, 3 runs (161 to 163 atoms): 3,826 to 17,132 s each on 32 vCPUs (AMD EPYC, Intel Xeon).", "r²SCAN+rVV10 forces in two fields along the normal in VASP, after a rough warm-up in PBEsol, 2 runs (161 to 163 atoms): 1,542 to 1,575 s each on 32 vCPUs (AMD EPYC, Intel Xeon).", "rev-vdW-DF2 relaxation in VASP, after a rough warm-up in PBEsol, 2 runs (161 to 163 atoms): 2,383 to 2,471 s each on 16 vCPUs (AMD EPYC, Intel Xeon).", "rev-vdW-DF2 force constants and dipole derivatives by finite differences in VASP, after a rough warm-up in PBEsol, 2 runs (161 to 163 atoms): 12,536 to 15,136 s each on 16 vCPUs (AMD EPYC).", "rev-vdW-DF2 forces in two fields along the normal in VASP, after a rough warm-up in PBEsol, 2 runs (161 to 163 atoms): 1,654 to 1,693 s each on 16 vCPUs (AMD EPYC).", "PBEsol relaxation in VASP, after a rough warm-up in PBEsol, 2 runs (161 to 163 atoms): 757 to 1,388 s each on 16 vCPUs (AMD EPYC, Intel Xeon).", "PBEsol force constants and dipole derivatives by finite differences in VASP, after a rough warm-up in PBEsol, 2 runs (161 to 163 atoms): 5,578 to 6,992 s each on 16 vCPUs (AMD EPYC, Intel Xeon).", "PBEsol Born charges by perturbation theory in VASP, after a rough warm-up in PBEsol, 2 runs (161 to 163 atoms): 6,769 to 7,219 s each on 16 vCPUs (AMD EPYC).", "PBEsol forces in two fields along the normal in VASP, after a rough warm-up in PBEsol, 2 runs (161 to 163 atoms): 944 to 1,239 s each on 16 vCPUs (AMD EPYC, Intel Xeon)."]}